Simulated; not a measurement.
{"formula": "CsNiIrBr6", "space_group": "P312", "property": "Mössbauer parameters", "of": {"nucleus": "193Ir"}, "method": {"name": "r²SCAN+rVV10", "program": "dft", "known_error": "These runs use the DFT code's usual PAW data, as the ground state did."}, "notes": ["The hyperfine field rests on the calculated magnetic order, leaves out its orbital and dipolar parts, which can be as large, and isn't given as a value. It has hardly been tested at this nucleus, and may be several times off.", "Spin–orbit coupling is left out, which can move the gradients at and beside Ir. In our tests it moved some heavy elements' by next to nothing, and Bi's in Bi₂Se₃ by over half.", "The gradients are those of the magnetic state, whose order, uneven filling of the orbitals or slight distortion can give a site a gradient or an asymmetry that the structure's symmetry forbids.", "The remaining notes are on the crystal's structure and ground state.", "In our tests on five chlorides and bromides, the gap in r²SCAN with a U was up to 1.5 eV too narrow.", "With spin–orbit coupling a gap in r²SCAN+U+rVV10 is usually too narrow, so it needn't be nearer the real one than the gap without.", "r²SCAN+U+rVV10 can choose the wrong magnetic order, or give one to a crystal that really has none."], "caution": "The crystal's structure or ground state is in some doubt; see the notes after the results.", "values": {"sites": {"Ir": {"isomer_shift_mm_per_s": -1.9, "quadrupole_splitting_mm_per_s": 0.34, "Vzz_1e21_V_per_m2": 2.21, "asymmetry": 0, "Vzz_axis": "along c", "contact_hyperfine_field_T": null}}}, "structure": {"cell": {"a": 6.481, "c": 8.209}, "sites": [["Cs", "1a", 0, 0, 0], ["Ni", "1d", "1/3", "2/3", 0.5], ["Ir", "1f", "2/3", "1/3", 0.5], ["Br", "6l", 0.3622, 0.0071, 0.3271]], "relaxed_in": "r²SCAN+U+rVV10 (U = 2.4 eV on Ni)", "starting_structure": "a calculated one from the Alexandria database"}, "ground_state": {"method": "r²SCAN+U+rVV10", "program": "dft", "energy_above_hull_meV_per_atom": 63, "magnetic_order": "ferromagnetic", "kind_of_order_is_decided_in_this_method": false}, "notes_on_the_results": {"notes": ["The parameters are for atoms at rest. Velocities are for the γ ray of 73 keV. They are calculated without the U, on the structure and in the magnetic order that r²SCAN+U+rVV10 gave. The splitting has the sign of eQVzz, for the ground level's tabulated quadrupole moment Q of +751 mb (Stone, IAEA, INDC(NDS)-0833, 2021).", "At Ir the calculation gives a contact hyperfine field of −7.1 T, counted as positive along the crystal's net spin moment.", "By Löwdin's projections in the DFT code, Ir's d orbitals hold 7.79 electrons, and dxy + dx²−y² − (dxz + dyz)/2 − dz² is +0.02, with z along the axis of Vzz. These counts move charge from anions to cations, so they compare only between sites with like neighbours, and to about 0.03 electron. A positive imbalance makes Vzz more positive, but uneven p orbitals, which aren't counted, often outweigh it.", "The isomer shift is against Ir metal, from the density at the nucleus by a straight line that is fitted to the measured shifts of 7 sites. So few sites make the known error itself unsure, and five of them are complex ions, which we calculated in salts of our own choice.", "The remaining notes are on the crystal's structure and ground state.", "The magnetic order is undecided, since the lowest states are too close to rank with confidence."]}, "run_times": {"this_property": ["r²SCAN+rVV10 single point with electric field gradients (9 atoms, 150 k-points, spin-polarised): 3.6 min on 4 vCPUs (Intel Xeon).", "r²SCAN+rVV10 single point, 2 runs (9 atoms, spin-polarised): 19 s (48 k-points) and 32 s (150 k-points) on 4 vCPUs (Intel Xeon).", "r²SCAN+rVV10 single point (9 atoms, 150 k-points, spin-polarised): 1.8 min on 4 vCPUs (Intel Xeon).", "Together these used 25 vCPU-minutes."]}}